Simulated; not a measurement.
{"formula": "Cu2FeO2(BO3)", "space_group": "P2_1/c", "property": "relaxed structure and formation energy", "method": {"name": "r²SCAN+U (U = 2.5 eV on Fe)", "program": "dft", "known_error": "On oxides and halides with a U in our tests, it missed measured formation enthalpies by 0.03 eV per atom and volumes by 1% on average. Its competing phases and elements may have used any of our builds. Put on one zero, their energies agreed within 0.13 meV per atom in nine of ten, but about one magnetic run in fifty ended in another state."}, "notes": ["The hull is built from a list of measured and predicted phases of these elements, in the same method. Most of those were relaxed by a learned potential and then loosely by DFT, which in a few left the potential's cell as it was.", "The energies of the metals with a U, and of O₂, F₂ and Cl₂, each have a shift that is fitted to measured formation enthalpies.", "A label such as Cu1 counts that element's sites, in the structure's order.", "The formation energy is relative to fcc Cu, Fe's fitted energy, α-rhombohedral B and O₂'s fitted energy.", "Our list of phases has no other structure of this formula, so none was compared.", "r²SCAN binds monovalent Cu in oxides too weakly against divalent Cu and the metal, by about 0.1 eV for each Cu atom in our test against measurement. So it makes Cu₂O unstable against CuO and Cu, though the real one is stable.", "Its gap is called direct or indirect in the zone of the magnetic cell, which is twice as large as the crystal's primitive cell and folds its bands.", "r²SCAN+U can choose the wrong magnetic order, or give one to a crystal that really has none."], "caution": "Some of these results are doubtful; see the notes after them.", "values": {"formation_energy_eV_per_atom": -1.569, "energy_above_hull_meV_per_atom": 32, "band_gap_eV": 1.17, "gap_is_direct": false, "least_direct_gap_eV": 1.22, "density_g_per_cm3": 5.12, "volume_Å3_per_atom": 9.86, "magnetic_order": "antiferromagnetic", "kind_of_order_is_decided_in_this_method": true, "net_moment_μB_per_formula_unit": 0.0, "dimensions_of_bonding": 3, "is_polar": false, "nearest_neighbours_Å": {"B–O": 1.37, "Cu–O": 1.92, "Fe–O": 2.01}, "neighbours": {"Cu1": "6 O (2 at 1.98, 2 at 1.99 and 2 at 2.44 Å) [CuO₆ octahedron, uneven bonds, angles 82 to 98°]", "Cu2 and Cu3": "6 O (4 at 1.92 to 1.98 and 2 at 2.61 to 2.74 Å)", "Fe": "6 O at 2.01 to 2.07 Å [FeO₆ octahedron, angles 80 to 101°]", "B": "3 O at 1.37 Å", "O1": "2 Cu at 1.92 and 1.99 Å and 2 Fe at 2.03 and 2.04 Å", "O2": "3 Cu (1 at 1.93, 1 at 1.98 and 1 at 2.71 Å) and 2 Fe at 2.02 and 2.07 Å", "O3 and O4": "1 B at 1.37 Å, 2 Cu (1 at 1.95 to 1.98 and 1 at 2.44 to 2.61 Å) and 1 Fe at 2.01 to 2.04 Å", "O5": "1 B at 1.37 Å and 3 Cu (1 at 1.94, 1 at 1.96 and 1 at 2.74 Å)"}, "shortest_distances_of_other_pairs_Å": {"Cu–B": 2.96, "Cu–Fe": 2.97, "Cu–Cu": 2.98, "Fe–Fe": 3.09}, "lowest_mixture_of_other_formulas": [{"formula": "CuB2O4", "space_group": "I-42d", "share_of_atoms": 0.389, "formation_energy_eV_per_atom": -2.176, "structure_is_from": "the Materials Project"}, {"formula": "CuO", "space_group": "C2/c", "share_of_atoms": 0.333, "formation_energy_eV_per_atom": -0.845, "structure_is_from": "the Materials Project"}, {"formula": "Fe2O3", "space_group": "R-3c", "share_of_atoms": 0.278, "formation_energy_eV_per_atom": -1.703, "structure_is_from": "the Materials Project"}], "energy_above_that_mixture_meV_per_atom": 32}, "structure": {"cell": {"a": 3.087, "b": 12.058, "c": 9.624, "beta": 97.89}, "sites": [["Cu", "2a", 0, 0, 0], ["Cu", "2d", 0.5, 0, 0.5], ["Cu", "4e", 0.0716, 0.2221, 0.4858], ["Fe", "4e", 0.4149, 0.6202, 0.2697], ["B", "4e", 0.4516, 0.6308, 0.7375], ["O", "4e", 0.0246, 0.1464, 0.095], ["O", "4e", 0.1319, 0.0907, 0.3665], ["O", "4e", 0.339, 0.7307, 0.6759], ["O", "4e", 0.4604, 0.5369, 0.657], ["O", "4e", 0.438, 0.1271, 0.6197]], "relaxed_in": "r²SCAN+U (U = 2.5 eV on Fe)", "before_relaxation": {"source": "a calculated one from the Materials Project", "space_group": "P2_1/c", "cell": {"a": 3.135, "b": 12.189, "c": 9.651, "beta": 97.67}, "sites": [["Cu", "2a", 0, 0, 0], ["Cu", "2d", 0.5, 0, 0.5], ["Cu", "4e", 0.0449, 0.2225, 0.4905], ["Fe", "4e", 0.4444, 0.6178, 0.2655], ["B", "4e", 0.4519, 0.6336, 0.7368], ["O", "4e", 0.0087, 0.1451, 0.0993], ["O", "4e", 0.1018, 0.088, 0.3729], ["O", "4e", 0.3829, 0.7337, 0.6716], ["O", "4e", 0.4469, 0.538, 0.6599], ["O", "4e", 0.4623, 0.1309, 0.6191]]}}, "notes_on_the_results": {"notes": ["DFT reaches this structure both by itself and after a learned potential has taken the relaxation's first steps. No distortion of lower symmetry was looked for, except any that an order of spins or orbitals brings, so the crystal may be unstable against one.", "Through its 6 O, Cu1 shares edges with 2 Cu and 4 Fe, and corners with 2 Cu (Cu–O–Cu 119°) and 4 B. Through its 6 O, Cu2 shares edges with 6 Cu and 2 Fe, and corners with 4 Fe and 2 B. Through its 6 O, Cu3 shares edges with 4 Cu and 2 Fe, and corners with 1 Cu (Cu–O–Cu 119°), 2 Fe and 4 B. Through its 6 O, Fe shares edges with 5 Cu and 2 Fe, and corners with 4 Cu and 2 B. Through its 3 O, B shares corners with 7 Cu and 2 Fe.", "The relaxed crystal is itself among the listed phases, one from OQMD.", "A non-collinear magnetic order, of which none was calculated, is likely to be lower.", "In its magnetic order, a distortion shifts atoms by up to 0.02 Å, which is averaged out in the structure that is given. Before that averaging, Cu1 has 6 O (4 at 1.98 to 1.99 and 2 at 2.42 to 2.45 Å).", "Occupations of the d shells' natural orbitals, out of 1 for each spin, with U = 2.5 eV on Fe: Fe, majority 1.00 × 3, 0.99 × 2 and minority 0.29, 0.25, 0.09, 0.08, 0.06.", "The crystal has moments on Cu, which has no U, and in our tests on such compounds the gap in r²SCAN+U was typically a third of HSE06's."]}, "run_times": {"relaxation_and_ground_state": ["The learned potential PET-OMat, first guess at the structure, which DFT may not use (36 atoms): 13 s on 4 vCPUs (AMD EPYC).", "r²SCAN+U single point, 5 runs (36 atoms, spin-polarised): from 28 s (24 k-points) to 2.6 min (128 k-points) on 4 vCPUs, summing to 6.5 min.", "r²SCAN+U single point, 34 runs: from 13 s (36 atoms, 60 k-points, light settings) to 81 s (72 atoms, 36 k-points, spin-polarised, light settings) on 16 vCPUs (AMD EPYC), summing to 24 min.", "r²SCAN+U single point (72 atoms, 63 k-points, spin-polarised): 6 s on one H100 GPU.", "r²SCAN+U relaxation (36 atoms, 60 k-points, spin-polarised, 7 steps): 6 s on one H100 GPU.", "r²SCAN+U relaxation (36 atoms, 24 k-points, spin-polarised, 5 steps): 92 s on 4 vCPUs (Intel Xeon 6975P-C).", "r²SCAN+U relaxation (72 atoms, 12 k-points, spin-polarised, 6 steps): 57 s on 16 vCPUs (AMD EPYC).", "r²SCAN+U single point with band energies, 2 runs (72 atoms, 63 k-points, spin-polarised): 2.5 min (bands at 10 k-points) and 2.8 min (bands at 64 k-points) on 16 vCPUs.", "Together these used 8.6 vCPU-hours and 12 s of an H100."]}}